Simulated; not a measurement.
{"formula": "Ba3Au2Zn2", "space_group": "Immm", "property": "Mössbauer parameters", "of": {"nucleus": "197Au"}, "method": {"name": "r²SCAN", "program": "dft", "known_error": "Those of linear gold(I) were 11 to 38% too small, and those of square-planar gold(III) up to 1.9 mm/s off, most of all where the measured one is near zero."}, "notes": ["Spin–orbit coupling is left out, which can move the gradients at and beside Au. In our tests it moved some heavy elements' by next to nothing, and Bi's in Bi₂Se₃ by over half.", "The line was fitted to shifts from −1.47 to +2.45 mm/s, so one outside that range may be further off."], "structure": {"cell": {"a": 4.653, "b": 4.594, "c": 20.683}, "sites": [["Ba", "2a", 0, 0, 0], ["Ba", "4j", 0.5, 0, 0.3172], ["Au", "4j", 0.5, 0, 0.1336], ["Zn", "4i", 0, 0, 0.4364]], "relaxed_in": "r²SCAN", "starting_structure": "a calculated one from the Alexandria database"}, "values": {"sites": {"Au": {"isomer_shift_mm_per_s": null, "quadrupole_splitting_mm_per_s": 2.4, "Vzz_1e21_V_per_m2": 22.4, "asymmetry": 0.22, "Vzz_axis": "along a"}}}, "ground_state": {"method": "r²SCAN", "program": "dft", "energy_above_hull_meV_per_atom": 16, "magnetic_order": "none"}, "notes_on_the_results": {"notes": ["The parameters are for atoms at rest. Velocities are for the γ ray of 77.3 keV. The splitting has the sign of eQVzz, for the ground level's tabulated quadrupole moment Q of +547 mb (Stone, IAEA, INDC(NDS)-0833, 2021).", "At Au the isomer shift comes out as +6.30 mm/s.", "By Löwdin's projections in the DFT code, Au's d orbitals hold 9.72 electrons, and dxy + dx²−y² − (dxz + dyz)/2 − dz² is 0.00, with z along the axis of Vzz. These counts move charge from anions to cations, so they compare only between sites with like neighbours, and to about 0.03 electron. A positive imbalance makes Vzz more positive, but uneven p orbitals, which aren't counted, often outweigh it.", "The isomer shift is against a source in Pt, from the density at the nucleus by a straight line that is fitted to the measured shifts of 12 sites. It misses those by nearly a fifth of their range, so the shift isn't given as a value."]}, "run_times": {"this_property": ["r²SCAN single point with electric field gradients (7 atoms, 1,944 k-points): 2.4 min on 4 vCPUs (Intel Xeon).", "r²SCAN single point with electric field gradients on a coarser k-mesh as a check (7 atoms, 945 k-points): 30 s on 4 vCPUs (Intel Xeon).", "r²SCAN single point (7 atoms, 432 k-points): 43 s on 4 vCPUs (AMD EPYC).", "Together these used 14 vCPU-minutes."]}}